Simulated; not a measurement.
{"formula": "LiNiAlF6", "space_group": "P4_2nm", "property": "refractive index and optical absorption", "method": {"name": "r²SCAN+U by independent particles, moved to HSE06's gap, without excitons, local fields, phonons or spin–orbit coupling", "program": "dft", "known_error": "We have no test on magnets, and in our tests on 54 other crystals with direct gaps over 1.2 eV, it missed the refractive index measured below the gap by 3% on average."}, "notes": ["In a magnet one shift for all transitions is crude, and those within an ion's own shell, which colour many such crystals, are missing.", "The onsets share the error of HSE06's gap. In our tests on 44 magnetic insulators of 3d metals, HSE06 missed the measured gap, mostly an edge of absorption, by 0.7 eV on average, and was usually too wide.", "The remaining notes are on the crystal's structure and ground state.", "In our tests on five chlorides and bromides, the gap in r²SCAN with a U was up to 1.5 eV too narrow. We have tested no fluoride, whose gap may be several eV too narrow.", "r²SCAN+U can choose the wrong magnetic order, or give one to a crystal that really has none."], "values": {"refractive_index_at_long_wavelengths": 1.45, "electronic_permittivity": 2.09, "refractive_index_at_589_nm": 1.45, "refractive_index_at_589_nm_by_polarisation": {"across c": 1.45, "along c": 1.47}, "birefringence_at_long_wavelengths": 0.02, "birefringence_at_589_nm": 0.021, "abbe_number": 100, "onset_of_direct_absorption_at_1_per_μm_eV": 6.74, "onset_above_band_gap_eV": 0.11, "onset_of_direct_absorption_at_10_per_μm_eV": 7.14, "direct_absorption_at_589_nm_per_μm": 0, "efficiency_of_an_ideal_solar_cell_0.5_μm_thick_by_direct_absorption_percent": 0.0}, "structure": {"cell": {"a": 4.542, "c": 8.787}, "sites": [["Li", "2a", 0, 0, 0], ["Ni", "2a", 0, 0, 0.3287], ["Al", "2a", 0, 0, 0.6656], ["F", "4c", 0.19, 0.19, 0.5124], ["F", "4c", 0.1898, 0.1898, 0.8177], ["F", "4c", 0.217, 0.217, 0.1649]], "relaxed_in": "r²SCAN+U (U = 2.4 eV on Ni)", "starting_structure": "a calculated one from the Alexandria database"}, "ground_state": {"method": "r²SCAN+U", "program": "dft", "energy_above_hull_meV_per_atom": 0, "magnetic_order": "antiferromagnetic"}, "notes_on_the_results": {"notes": ["Every transition is moved up by 1.13 eV, which makes the least direct gap 6.64 eV, as in HSE06. That is also its band gap.", "The transition across r²SCAN+U's least direct gap is forbidden or nearly so: its Kane energy 2|p|²/m is under 0.01 eV. No transition at that point up to 3.0 eV higher has a mean Kane energy of 1 eV.", "The polarisations' onsets lie close together: their spread, from where one reaches 1 per μm to where all do, is 0.03 eV.", "Up to 14 eV, the mean ε₂, smoothed by 0.1 eV, has peaks of 0.18 at 7.2 eV, 0.59 at 8.8 eV and 0.96 at 12.5 eV."]}, "run_times": {"this_property": ["HSE06 single point with band energies (36 atoms, 16 k-points, bands at 5 k-points, spin-polarised): 95 s on 16 vCPUs (Intel Xeon).", "r²SCAN+U single point with independent-particle optics (36 atoms, 96 k-points, 245 bands, k·p interpolation between the k-points, spin-polarised): 4.8 min on 16 vCPUs (Intel Xeon).", "r²SCAN+U single point with independent-particle optics (36 atoms, 96 k-points, 1 k-point for the optics, 84 empty bands, spin-polarised): 3.8 min on 16 vCPUs (Intel Xeon).", "Together these used 2.7 vCPU-hours."]}}